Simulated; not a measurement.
{"property": "adsorption energy", "adsorbate": "O", "adsorbate_name": "oxygen atom", "adsorbate_formula": "O", "surface": "W(110), with half a layer of O in threefold hollows (2×1)", "series": ["Adsorption of single atoms on W(110), with half a layer of O in threefold hollows (2×1), changing the element", "Adsorption of OHx on W(110), with half a layer of O in threefold hollows (2×1), changing the number of H", "Adsorption of O on metals with adsorbed O, changing the metal, with its usual cover of O"], "definition": "The energy of the slab with one adsorbate, less those of the relaxed clean slab and the free adsorbate, so that a negative one means binding. It has no zero-point, thermal or spin–orbit term.", "method": "Plane-wave PAW DFT, with a dipole correction and Gaussian smearing of 0.2 eV, extrapolated to none. r²SCAN+rVV10 relaxed the slabs at a cutoff of 570 eV with a Γ-centred 3×3 mesh. rev-vdW-DF2, vdW-DF2 and RPBE each relaxed the lowest structure and its references again, with no search of its own (so a looser form may be lower in it) and with the slab scaled to its own lattice, at 510 eV (570 for vdW-DF2). The free adsorbate is in a box, at Γ with 0.01 eV of smearing. The DFT code's cutoffs are the middle of a smooth edge, and its single points have its search for lower electronic states. The slab's runs have no spin, and that with the adsorbate was tested for a magnetic state.", "slab": "The slab was cut from the bulk crystal, with 4 atomic layers. The lowest 2 are held at the bulk's places. Its cell has 64 W and 8 O, and one adsorbate on one side, which is 0.88 per nm².", "search": "The learned potential PET-MAD with D3 and another learned potential proposed poses from 128 starts and 8 further moves. DFT took a few steps in 10 trials, and went on to relax 2. The search didn't look for reactions with the surface or for sites beneath it, which may lie lower. Starts were put in contact, so a barrier may lie between the gas and a structure here.", "known_errors": "This sort of face wasn't checked against measurements. On others r²SCAN+rVV10 mostly bound small adsorbates too strongly, with mean errors of 23% for atoms, radicals and CO on bare metals, 31% for other molecules there and 41% on bare conducting compounds. Against the RPA on its own structures, on Cu, Ru, Mo and TiN, r²SCAN+rVV10 bound molecules more strongly by 0.42 eV on average (44%, in 38 cases), and atoms and radicals by 0.45 eV (12%, in 17). rev-vdW-DF2 did so by 21% and 13%. In 70 random cases, two searches that were at least as thorough as this one differed by over 0.05 eV in five (by up to 1.2 eV, or about 50%), and in a sixth only one of them found a minimum with the molecule whole. So a lower structure is missed in a few per cent or more. In 25 cases, 1.3 to 2 times the area moved the energy by 0.02 eV on average (1%), and 0.19 at most. On ten metallic faces two more held layers moved CO's and O's energies by 0.06 eV on average (2%), and by 0.13 at most.", "adsorption_energy_eV": {"r²SCAN+rVV10": -6.87, "rev-vdW-DF2": -6.96, "vdW-DF2": -6.35, "RPBE": -6.3}, "agreement": "The 4 functionals agree on the sign. They span 0.66 eV, or 10% of r²SCAN+rVV10's value.", "the_same_from_half_of_O2_eV": {"r²SCAN+rVV10": -4.04, "rev-vdW-DF2": -3.87, "vdW-DF2": -3.66, "RPBE": -3.4}, "in_r²SCAN+rVV10": {"geometry": {"about": "A bond here is a distance within 0.4 Å of the sum of two covalent radii, or 0.3 Å with H.", "binding": "It is bonded to 3 W of the surface, in a hollow with no atom of the next layer beneath it. Within the slab 2 W–O bonds opened and 2 W–O bonds formed.", "bonds_to_the_surface": {"adsorbate O to surface W (which had 2 O among its neighbours)": {"ang": [2.04, 2.06], "bond_index_ICOBI": [0.48, 0.51]}, "adsorbate O to surface W (which had 1 O among its neighbours)": {"ang": [2.05], "bond_index_ICOBI": [0.54]}}, "height_of_its_lowest_O_over_the_outermost_O_ang": -0.01, "largest_move_in_the_slab_but_for_H_ang": {"O": 2.83}, "shortest_distance_to_its_periodic_images_ang": 10.95}, "parts_of_the_energy_eV": {"straining_the_slab": 0.64, "joining_the_two_in_those_shapes": -7.51}, "rVV10's_term_within_the_whole_eV": -0.13, "bader_charges_e": {"net_on_the_adsorbate's_atoms": -1.13, "at_its_closest_bonds_before_and_after": {"surface W (which had 1 O among its neighbours)": [0.38, 0.37], "surface W (which had 2 O among its neighbours)": [0.65, 1.0]}}, "work_function_clean_and_covered_eV": [5.13, 5.29], "d_band_centre_of_the_clean_site_from_the_fermi_level_eV": {"W": -0.11}, "moments_muB": {"free_adsorbate": 2.0, "clean_slab": 0.0, "slab_with_the_adsorbate": 0.0, "of_which_on_the_adsorbate_by_hirshfeld": 0.0}, "vibrations": {"about": "Harmonic and unscaled. The slab is fixed. Modes against the surface are rough, and those under 100 cm⁻¹ aren't listed.", "adsorbed_per_cm": [556, 422, 392], "change_of_zero_point_energy_on_adsorption_eV": 0.08}, "other_relaxed_structures": [{"binding": "It is bonded to 3 W of the surface, in a hollow with no atom of the next layer beneath it.", "closest_bonds": ["adsorbate O to surface W (which had 1 O among its neighbours), 2.00 Å", "adsorbate O to surface W (which had 2 O among its neighbours), 2.08 Å"], "energy_from_the_same_zero_eV": -6.87}], "structure": {"about": "In Å, from the slab's nearest atom, with z along the outward normal.", "cell_ang": [[10.951, 0.0, 0.0], [-3.65, 10.325, 0.0], [0.0, 0.0, 25.0]], "adsorbate": ["O -1.41 0.97 1.12"], "nearest_atoms_of_the_slab": ["W 0.00 0.00 0.00", "W -2.82 0.10 -0.08", "W -0.98 2.61 -0.06", "O -2.37 3.52 1.11", "O -0.48 -1.67 1.12", "O 1.42 0.98 1.16", "W -3.78 2.67 -0.08", "W -1.84 1.30 -2.25", "W 1.65 2.67 -0.03", "W -1.93 -2.48 -0.09"]}}, "as_the_other_functionals_relaxed_it": {"rev-vdW-DF2": {"lattice_longer_by_percent": 0.3, "bond_from_its_O_to_W_ang": 2.05}, "vdW-DF2": {"lattice_longer_by_percent": 2.7, "bond_from_its_O_to_W_ang": 2.09}, "RPBE": {"lattice_longer_by_percent": 1.1, "bond_from_its_O_to_W_ang": 2.06}}, "orbital_levels_from_the_vacuum_eV": {"about": "An empty level within 1.2 eV of the vacuum is left out.", "r²SCAN+rVV10": {"free_adsorbate": {"highest_filled": -7.89, "lowest_empty": -5.43}}}, "runs_below": "They are those on the slab with its adsorbate, and any that ran out of memory. The references' had like inputs, and are left out with their warnings. The first steps were stopped after six on purpose, which the DFT code can call a failure.", "run_times": ["relaxations with a learned potential, and not DFT (73 atoms): 12 s on one shared H100.", "search for poses with the learned potential PET-MAD-S 1.6.0 and D3 (73 atoms): 248 s on 16 vCPUs (Intel Xeon).", "r²SCAN+rVV10 first steps from several poses in the DFT code, 2 runs (73 atoms): 758 to 1,447 s each on 8 vCPUs (AMD EPYC).", "r²SCAN+rVV10 first steps from several poses in the DFT code (73 atoms): 2,031 s on 16 vCPUs (AMD EPYC).", "r²SCAN+rVV10 forces at displaced structures, for vibrations, in the DFT code (73 atoms): 614 s on 8 vCPUs (AMD EPYC).", "r²SCAN+rVV10 single point (73 atoms): 1,159 s on 16 vCPUs (AMD EPYC).", "r²SCAN+rVV10 single point (73 atoms): 331 s on 8 vCPUs (AMD EPYC).", "run in the DFT code that needed more memory: 485 s on 8 vCPUs (AMD EPYC).", "rev-vdW-DF2 relaxation (73 atoms): 157 s on 8 vCPUs (AMD EPYC).", "rev-vdW-DF2 single point (73 atoms): 74 s on 8 vCPUs (AMD EPYC).", "vdW-DF2 relaxation (73 atoms): 674 s on 8 vCPUs (Intel Xeon).", "vdW-DF2 single point (73 atoms): 97 s on 8 vCPUs (AMD EPYC).", "RPBE relaxation (73 atoms): 156 s on 8 vCPUs (AMD EPYC).", "RPBE single point (73 atoms): 77 s on 8 vCPUs (AMD EPYC)."]}